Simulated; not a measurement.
{"formula": "K3BeCl5", "space_group": "I4/mcm", "property": "relaxed structure and formation energy", "method": {"name": "r²SCAN+rVV10", "program": "dft"}, "notes": ["A learned potential took the relaxation's first steps, and DFT finished it. No distortion of lower symmetry was looked for, except any that an order of spins or orbitals brings, so the crystal may be unstable against one.", "The hull is built from a list of measured and predicted phases of these elements, in the same method. Most of those were relaxed by a learned potential and then loosely by DFT, which in a few left the potential's cell as it was.", "A label such as K1 counts that element's sites, in the structure's order.", "The formation energy is relative to bcc K, hcp Be and Cl₂ molecules.", "Our list of phases has no other structure of this formula, so none was compared.", "The gap of a halide in r²SCAN+rVV10 is typically 25 to 35% too narrow, by our tests."], "values": {"formation_energy_eV_per_atom": -2.155, "energy_above_hull_meV_per_atom": 0, "cohesive_energy_eV_per_atom": 3.62, "band_gap_eV": 5.97, "gap_is_direct": false, "least_direct_gap_eV": 6.12, "density_g_per_cm3": 2.23, "volume_Å3_per_atom": 25.15, "magnetic_order": "none", "dimensions_of_bonding": 3, "is_polar": false, "nearest_neighbours_Å": {"Be–Cl": 2.02, "K–Cl": 3.1}, "neighbours": {"K1": "10 Cl (2 at 3.25 and 8 at 3.45 Å)", "K2": "8 Cl (2 at 3.10, 2 at 3.12 and 4 at 3.25 Å)", "Be": "4 Cl at 2.02 Å [BeCl₄ tetrahedron]", "Cl1": "6 K (4 at 3.12 and 2 at 3.25 Å)", "Cl2": "1 Be at 2.02 Å and 5 K (1 at 3.10, 2 at 3.25 and 2 at 3.45 Å)"}, "shortest_distances_of_other_pairs_Å": {"K–Be": 3.78, "K–K": 3.88}, "lowest_mixture_of_other_formulas": [{"formula": "K2BeCl4", "space_group": "Pnma", "share_of_atoms": 0.778, "formation_energy_eV_per_atom": -2.112, "structure_is_from": "the Materials Project"}, {"formula": "KCl", "space_group": "Fm-3m", "share_of_atoms": 0.222, "formation_energy_eV_per_atom": -2.288, "structure_is_from": "the Materials Project"}], "energy_above_that_mixture_meV_per_atom": -4}, "structure": {"cell": {"a": 8.349, "c": 12.99}, "sites": [["K", "4a", 0, 0, 0.25], ["K", "8h", 0.1644, 0.6644, 0], ["Be", "4b", 0, 0.5, 0.25], ["Cl", "4c", 0, 0, 0], ["Cl", "16l", 0.1376, 0.6376, 0.3429]], "relaxed_in": "r²SCAN+rVV10", "before_relaxation": {"source": "a calculated one from the Alexandria database", "space_group": "I4/mcm", "cell": {"a": 8.661, "c": 13.176}, "sites": [["K", "4a", 0, 0, 0.25], ["K", "8h", 0.1683, 0.6683, 0], ["Be", "4b", 0, 0.5, 0.25], ["Cl", "4c", 0, 0, 0], ["Cl", "16l", 0.1335, 0.6335, 0.3417]]}}, "notes_on_the_results": {"notes": ["The relaxed crystal is itself among the listed phases, one from Alexandria.", "No moments survive from a start with parallel spins.", "The band gap is indirect, from the zone-boundary point k = (0, 0, 1) to Γ. The least direct gap lies at Γ. Here k is in the reciprocal axes of the conventional cell."], "on_the_method": {"known_error": "On compounds with a large volume per atom in our tests, it missed measured formation enthalpies by 0.06 eV per atom and volumes by 1.7% on average. Its competing phases and elements may have used any of our builds. Put on one zero, their energies agreed within 0.13 meV per atom in nine of ten, but about one magnetic run in fifty ended in another state."}}, "run_times": {"relaxation_and_ground_state": ["The learned potential PET-MAD, first guess at the structure, which DFT may not use (18 atoms): 19 s on 4 vCPUs (AMD EPYC).", "r²SCAN+rVV10 single point (18 atoms, 3×3×3 k-mesh, spin-polarised): 20 s on 4 vCPUs (AMD EPYC).", "r²SCAN+rVV10 single point (18 atoms, 5×5×5 k-mesh): 9 s on 16 vCPUs (Intel Xeon).", "r²SCAN+rVV10 relaxation (18 atoms, 3×3×3 k-mesh, 5 steps): 10 s on 16 vCPUs (Intel Xeon).", "r²SCAN+rVV10 single point with band energies, 2 runs (18 atoms, 3×3×3 k-mesh): 7 s (bands at 22 k-points) and 11 s (bands at 37 k-points) on 16 vCPUs (Intel Xeon).", "r²SCAN+rVV10 single point with band energies (18 atoms, 3×3×3 k-mesh, bands at 6 k-points): 7 s on 4 vCPUs (AMD EPYC).", "Together these used 13 vCPU-minutes."]}}